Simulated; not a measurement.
{"formula": "SrInSe2", "space_group": "P1", "property": "effective masses", "method": {"name": "r²SCAN+rVV10 without spin–orbit coupling or phonons, as the bare bands' conductivity masses, averaged over each edge's carriers at 300 K", "program": "The DFT code and BoltzTraP2 26.3.1", "known_error": "In our tests against HSE06 with spin–orbit coupling, r²SCAN's mean masses were 8% off for the electrons of 12 semiconductors and 13% off for the holes of nine, which were mostly too light."}, "notes": ["A carrier's mass is the harmonic mean over directions.", "The distance to the next band is the least at one k-point, among the states within 0.1 eV of the edge.", "Spin–orbit coupling on its heavy atoms can change the masses markedly.", "Coordinates of k are in the reciprocal axes of the conventional cell.", "The remaining notes are on the crystal's structure and ground state.", "The gap in r²SCAN+rVV10 is typically 20 to 30% too narrow, by our tests."], "structure": {"cell": {"a": 4.191, "b": 7.763, "c": 8.755, "alpha": 115.24, "beta": 92.8, "gamma": 99.74}, "sites": [["Sr", "1a", 0, 0, 0], ["Sr", "1a", 0.2256, 0.6033, 0.3638], ["In", "1a", 0.7335, 0.1762, 0.5769], ["In", "1a", 0.7676, 0.467, 0.9042], ["Se", "1a", 0.213, 0.2041, 0.4059], ["Se", "1a", 0.3752, 0.718, 0.0461], ["Se", "1a", 0.6295, 0.3206, 0.1181], ["Se", "1a", 0.8048, 0.8657, 0.617]], "relaxed_in": "r²SCAN+rVV10", "starting_structure": "a calculated one from the Alexandria database"}, "values": {"electron_mass_mₑ": 0.3, "electron_masses_by_direction_mₑ": {"at 18° from a": 0.18, "at 17° from the normal to the ab plane": 0.34, "at 5° from b": 0.68}, "electron_density_of_states_mass_mₑ": 0.33, "effective_density_of_conduction_states_at_300_K_per_cm3": 4.7e+18, "conduction_bottom_at": "zone-boundary point k = (0, 0, 0.5)", "distance_to_the_next_conduction_band_eV": 0.87, "hole_mass_mₑ": 0.81, "hole_masses_by_direction_mₑ": {"at 18° from [011]": 0.37, "at 10° from the normal to the bc plane": 1.6, "at 12° from b": 3.0}, "hole_density_of_states_mass_mₑ": 1.3, "effective_density_of_valence_states_at_300_K_per_cm3": 3.8e+19, "valence_top_at": "zone-boundary point k = (0, 0, 0.5)", "distance_to_the_next_valence_band_eV": 0.46}, "ground_state": {"method": "r²SCAN+rVV10", "program": "dft", "energy_above_hull_meV_per_atom": 113, "magnetic_order": "none"}, "run_times": {"this_property": ["r²SCAN+rVV10 single point with band energies, 5 runs (8 atoms, 48 k-points): from 9 s (bands at 265 k-points) to 13 s (bands at 121 k-points) on 16 vCPUs, summing to 54 s.", "BoltzTraP2, band interpolation and Boltzmann transport (8 atoms, 2 bands, 626 irreducible k-points): 8 s on 4 vCPUs (AMD EPYC).", "Together these used 15 vCPU-minutes."]}}